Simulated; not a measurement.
{"series": "Co(PF3)4*, on the clean faces of conductors", "what_changes": "the face", "about": "These values are gathered from the members' own records, and the series may have further members that aren't given here. A pair of members is compared in the methods that have both. The methods disagree on it if two put it in opposite orders, each by more than any stated margin, and it's otherwise too close to tell if one is within that margin. Signs are counted likewise. A percentage is null where the mean size is within the margin. Agreement between methods doesn't show that they're right.", "quantities": [{"quantity": "the energy of Co(solid) + 12 HF(g) + 4 PH3(g) → Co(PF3)4* + 12 H2(g), in eV", "methods_and_checks": ["Plane-wave PAW DFT. rev-vdW-DF2 made the structures and vibrations, from starts that learned potentials proposed, and r²SCAN+rVV10, optB88-vdW and RPBE are single points on those structures. optB88-vdW is close kin to rev-vdW-DF2, so their agreement shows little, and RPBE has no dispersion, so it binds large fragments too weakly. A star marks what is adsorbed. Each fragment is alone in its cell on a clean face, where a film that grows is crowded and rough. Energies are electronic, with no zero-point energy unless they say so. Against 9 binding energies of H, O and small molecules on Ru, Rh and Ir, derived from measurements, the mean absolute error was 0.33 eV (29% of the mean size) in rev-vdW-DF2, 0.49 (43%) in r²SCAN+rVV10, 0.33 (29%) in optB88-vdW and 0.29 (25%) in RPBE. In rev-vdW-DF2, all of them were too strong. RPBE's error is mostly that of NH₃ and two alkanes, which it binds too weakly or not at all. In rev-vdW-DF2, 7 differences between them of over 0.2 eV (0.61 on average) were 25% off, and 100% had the right sign. So rev-vdW-DF2 missed our pass mark (0.2 eV and 25%, with differences under 50% off and 85% right in sign). Trends between faces are barely tested. No measured case had a halogen, a precursor or a large ligand, or was on Mo or a compound. In all 26 whole reactions that were checked against tabulated enthalpies (of metal halides, carbonyls and RuO₄), all four methods put the way from the gaseous precursor to the film too far uphill, by a mean 1.6 to 1.9 eV a molecule (47% to 57% of the mean size). Their spread doesn't show this error, and how it's shared among the steps is unknown."], "members": [{"member": "CoAl(110)", "rev-vdW-DF2": -9.3, "r²SCAN+rVV10": -10.44, "optB88-vdW": -9.83, "RPBE": -4.86}, {"member": "CoSi(100)", "note": "In DFT 2 of its 4 starts didn't stay whole, and the lowest of those became Co(PF3)3* + PF3*, so this minimum may be a high and short-lived one, whose energy is no guide to how strongly the face binds it.", "rev-vdW-DF2": -8.29, "r²SCAN+rVV10": -9.17, "optB88-vdW": -9.07, "RPBE": -4.77}, {"member": "CoSi₂(110)", "note": "In DFT 1 of its 4 starts didn't stay whole, and the lowest of those became Co(PF2)(PF3)3* + F*, so this minimum may be a high and short-lived one, whose energy is no guide to how strongly the face binds it.", "rev-vdW-DF2": -7.65, "r²SCAN+rVV10": -8.41, "optB88-vdW": -8.41, "RPBE": -4.24}, {"member": "CoSi₂(111)", "note": "It moves an atom of the slab by 0.82 Å, so it doesn't simply lie on the face as that was cut.", "rev-vdW-DF2": -7.63, "r²SCAN+rVV10": -8.24, "optB88-vdW": -8.43, "RPBE": -4.32}], "agreement": {"margin": 0.05, "all methods but RPBE": {"on_each_member's_sign": {"agree": 4, "disagree": 0}, "on_each_pair's_order": {"agree": 5, "disagree": 0, "too_close_to_tell": 1}}, "all methods": {"on_each_member's_sign": {"agree": 4, "disagree": 0}, "on_each_pair's_order": {"agree": 5, "disagree": 1}}, "r²SCAN+rVV10 against rev-vdW-DF2": {"on_each_member's_sign": {"agree": 4, "disagree": 0}, "on_each_pair's_order": {"agree": 5, "disagree": 0, "too_close_to_tell": 1}, "mean_difference": -0.847, "mean_absolute_difference_as_percent_of_the_mean_size": 10.3, "mean_absolute_difference_in_changes_between_members_as_percent_of_their_mean_size": 30.3}, "optB88-vdW against rev-vdW-DF2": {"on_each_member's_sign": {"agree": 4, "disagree": 0}, "on_each_pair's_order": {"agree": 5, "disagree": 0, "too_close_to_tell": 1}, "mean_difference": -0.718, "mean_absolute_difference_as_percent_of_the_mean_size": 8.7, "mean_absolute_difference_in_changes_between_members_as_percent_of_their_mean_size": 14.7}, "RPBE against rev-vdW-DF2": {"on_each_member's_sign": {"agree": 4, "disagree": 0}, "on_each_pair's_order": {"agree": 5, "disagree": 0, "too_close_to_tell": 1}, "mean_difference": 3.67, "mean_absolute_difference_as_percent_of_the_mean_size": 44.7, "mean_absolute_difference_in_changes_between_members_as_percent_of_their_mean_size": 61.9}}}]}